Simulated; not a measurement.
{"formula": "SrAuSi3", "space_group": "I4mm", "property": "Raman spectrum", "method": {"name": "harmonic modes at Γ, from force constants by perturbation theory in r²SCAN", "program": "The DFT code, with our own scripts for the modes and their symmetries", "known_error": "In our tests on 8 metals, half of 23 measured Raman lines were met within 2.1%, but three were 13 to 15% off."}, "notes": ["Only a few kinds of bond are examined in naming a mode's motion, so it may also stretch others.", "The lines' areas aren't calculated.", "The k-points can move a metal's low modes far: in our tests a denser mesh raised one by half in one metal, and made a large imaginary one real in another.", "The values leave out spin–orbit coupling."], "caution": "Some of these results are doubtful; see the notes after them.", "structure": {"cell": {"a": 4.42, "c": 9.936}, "sites": [["Sr", "2a", 0, 0, 0], ["Au", "2a", 0, 0, 0.3656], ["Si", "2a", 0, 0, 0.6195], ["Si", "4b", 0, 0.5, 0.2431]], "relaxed_in": "r²SCAN", "starting_structure": "a calculated one from the Materials Project"}, "values": {"lines_allowed_by_symmetry": 8, "strongest_line_cm-1": null, "strongest_line_percent_of_area": null, "strongest_line_efficiency_1e-9_per_cm_per_sr": null, "total_efficiency_1e-9_per_cm_per_sr": null, "lines": [{"frequency_cm-1": 105, "symmetry": "E", "kinetic_energy_and_motion": "Sr 53%, Au 37%"}, {"frequency_cm-1": 113, "symmetry": "A1", "kinetic_energy_and_motion": "Sr 66%, Au 33%"}, {"frequency_cm-1": 149, "symmetry": "E", "kinetic_energy_and_motion": "Si 76%, Sr 22%"}, {"frequency_cm-1": 222, "symmetry": "A1", "kinetic_energy_and_motion": "Si 77%; stretches Au–Si"}, {"frequency_cm-1": 275, "symmetry": "E", "kinetic_energy_and_motion": "Si 96%; stretches Si–Si"}, {"frequency_cm-1": 277, "symmetry": "B1", "kinetic_energy_and_motion": "Si 100%"}, {"frequency_cm-1": 282, "symmetry": "E", "kinetic_energy_and_motion": "Si 96%; stretches Au–Si"}, {"frequency_cm-1": 375, "symmetry": "A1", "kinetic_energy_and_motion": "Si 99%; stretches Si–Si and Au–Si"}], "optical_modes_by_where_symmetry_allows_them": {"Raman": "B1", "Raman and infrared": "3A1 + 4E"}}, "ground_state": {"method": "r²SCAN", "program": "dft", "energy_above_hull_meV_per_atom": 77, "magnetic_order": "none"}, "notes_on_the_results": {"notes": ["In frozen waves, with the same functional and other k-points, the mode nearest to the one at 375 cm⁻¹ lies at 356, so that frequency is doubtful.", "In r²SCAN the crystal has no gap, so any laser would be in resonance.", "A separate calculation of its harmonic spectrum, by frozen waves, found no imaginary mode at its own wavevectors."]}, "run_times": {"this_property": ["r²SCAN DFPT Γ-point phonons with their ground state (5 atoms, 972 k-points): 3.3 min on 16 vCPUs (AMD EPYC)."]}}